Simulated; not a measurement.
{"formula": "BaTi5O11", "space_group": "P2_1/c", "property": "point defect", "of": {"defect": "Mn on Ti's site", "site": ["Ti", "4e", 0.4906, 0.1743, 0.07]}, "method": {"name": "HSE06 supercell at one k-point, with the atoms relaxed from where r²SCAN left them after a search in PBEsol, and corrected for its size, with r²SCAN's changes of energy in a larger supercell of 272 atoms", "program": "VASP 6.6.1, with our DFT code for the band gap and the permittivities, and pydefect 0.10.1 for the correction", "known_error": "Twelve levels of V to Ni in five semiconductors, none an oxide or halide, lay 0.2 eV too near the valence band on average and up to 0.75; those tests had no larger supercell and no relaxation in the hybrid."}, "notes": ["Where Mn has a partly filled d or f shell, its levels are less sure, since its starting structures and spins come from semilocal functionals, and a hybrid too can misplace such a shell.", "Only the nearest neighbours are listed, so longer bonds may be left out. An element's sites are numbered in the order in which the structure lists them.", "The remaining notes are on the crystal's structure and ground state.", "In a wide-gap oxide of Ti, V, Nb, Ta, Mo or W, the gap in r²SCAN is typically 0 to 15% below the measured edge of absorption, by our tests."], "caution": "Some of these results are doubtful; see the notes after them.", "values": {"host_band_gap_eV": 4.37, "stable_charges": [2, 1, 0, -1], "further_charges_may_be_stable": true, "transition_levels": [{"charges": "+2/+1", "above_valence_band_eV": 0.42, "below_conduction_band_eV": 3.95}, {"charges": "+1/0", "above_valence_band_eV": 0.78, "below_conduction_band_eV": 3.59}, {"charges": "0/-1", "above_valence_band_eV": 2.54, "below_conduction_band_eV": 1.83}], "capture_of_a_carrier": {"charge_before": -1, "captures": "hole", "zero_phonon_line_eV": 2.54, "relaxation_energy_eV": 1.33, "mean_phonon_energy_meV": 70, "huang_rhys_factor": 18.9, "classical_barrier_to_nonradiative_capture_eV": 0.27, "emission_peak_if_radiative_eV": 1.2, "emission_width_at_300_K_eV": 0.77}}, "structure": {"cell": {"a": 7.545, "b": 14.091, "c": 9.939, "beta": 130.28}, "sites": [["Ba", "4e", 0.0344, 0.0823, 0.2346], ["Ti", "4e", 0.0239, 0.661, 0.6559], ["Ti", "4e", 0.2395, 0.1758, 0.6894], ["Ti", "4e", 0.295, 0.6611, 0.0512], ["Ti", "4e", 0.4764, 0.5095, 0.7314], ["Ti", "4e", 0.4906, 0.1743, 0.07], ["O", "4e", 0.0195, 0.6037, 0.84], ["O", "4e", 0.0123, 0.7477, 0.0063], ["O", "4e", 0.2114, 0.5716, 0.6713], ["O", "4e", 0.2346, 0.2394, 0.8709], ["O", "4e", 0.2474, 0.0871, 0.0254], ["O", "4e", 0.2666, 0.7412, 0.8749], ["O", "4e", 0.2809, 0.0833, 0.5835], ["O", "4e", 0.2991, 0.5909, 0.2281], ["O", "4e", 0.4799, 0.2412, 0.2428], ["O", "4e", 0.4988, 0.0979, 0.9119], ["O", "4e", 0.5063, 0.5745, 0.1065]], "relaxed_in": "r²SCAN", "starting_structure": "a measured one from the Crystallography Open Database"}, "ground_state": {"method": "r²SCAN", "program": "our DFT code", "energy_above_hull_meV_per_atom": 1, "magnetic_order": "none"}, "notes_on_the_results": {"notes": ["Charges from +3 to −1 were calculated, in a supercell of 136 atoms whose images lie 9.9 Å apart. There, at one mean-value k-point, away from Γ, VASP relaxed 191 defect structures with PBEsol, and then, with r²SCAN, the best at each charge that the defect held. A relaxation stops, often at its first step in the second functional, once it is predicted to gain under 4 meV more in the first or 8 meV in the second, and that gain is counted. One that runs out of steps may have up to 50 meV left. The size correction (after Kumagai and Oba) uses a static permittivity of 41 to 60 by axis. Each of three sites of Ti had its own search through the charges. The numbers here are for the site Ti5, on which the defect costs least in r²SCAN, to within 0.05 eV, at a charge of 0. Of the five sites that Ti has, only three were calculated.", "VASP then relaxed the perfect cell and five of the defect's structures in HSE06, on the same lattice. The perfect cell's atoms moved by up to 0.04 Å, which gained 0.20 eV, and the defect's structures were given the same moves beforehand. The valence-band top is the perfect cell's highest level, moved by r²SCAN's step from its k-point to the true top. The gap of 4.37 eV is HSE06's by our DFT code on r²SCAN's structure, plus the 0.08 eV by which relaxing widened it at the cell's k-point.", "The study in r²SCAN has these doubts. At a charge of +3, but for the move of the valence-band top to HSE06's, holes are bound hardly more deeply than in the perfect crystal, if at all, and may lie on the host. So that charge isn't counted. Whether a charge more positive than +2 is stable isn't known, since that turns on an energy that this method can't give. The hybrid started only from its structures, so a level beside a charge of +3 isn't settled here either.", "With r²SCAN, VASP also relaxed the states that are stable or nearly so in a larger supercell, of 272 atoms whose images lie 15.3 Å apart, and corrected them likewise. That changed their energies by +0.06 eV at +2, −0.03 eV at +1, +0.01 eV at 0 and 0.00 eV at −1. HSE06 wasn't run in that cell, and its energies at those charges are given the same changes.", "Not every state passed its checks in the larger supercell: at a charge of +3, not every run there finished and came to rest. So that cell gives no settled energy at a charge of +3. Any figure for that charge is only rough, and takes its change from the nearest states that passed, as +0.06 eV at +3.", "As the Fermi level rises through the gap, the defect's charge goes from +2 to +1, then 0, then −1. (+2/+1) lies 0.42 eV above the valence-band top and 3.95 eV below the conduction-band bottom. (+1/0) lies 0.78 eV above the valence-band top and 3.59 eV below the conduction-band bottom. (0/−1) lies 2.54 eV above the valence-band top and 1.83 eV below the conduction-band bottom.", "At a charge of +2, with three unpaired electrons and 61% of the atoms' spin on one Mn, it has 6 O at 1.84 to 1.96 Å, where Ti had 6 O at 1.87 to 2.01 Å. At a charge of +1, with two unpaired electrons and 72% of the atoms' spin on one Mn, it has 6 O at 1.85 to 1.96 Å, where Ti had 6 O at 1.87 to 2.01 Å. At a charge of 0, with three unpaired electrons and 96% of the atoms' spin on one Mn, it has 6 O at 1.86 to 1.97 Å, where Ti had 6 O at 1.87 to 2.01 Å. At a charge of −1, with four unpaired electrons and 95% of the atoms' spin on one Mn, it has 6 O at 1.87 to 2.12 Å, where Ti had 6 O at 1.87 to 2.01 Å.", "The defect's own relaxation in HSE06 gained 0.18 eV at +3, 0.36 eV at +2, 0.31 eV at +1, 0.01 eV at 0 and 0.03 eV at −1.", "At a charge of −1 the defect can capture a hole from the valence-band top, which frees 2.54 eV. The atoms then move, by 2.1 amu^½ Å in mass-weighted distance, and give 1.33 eV to phonons, so the emission peaks at 1.20 eV. Of that relaxation, 0.26 eV is the correction for the cell's size, mostly for the ions' polarisation beyond it. The motion and its forces are only those within the cell. By the forces that set off that motion, the phonons' mean energy is 70 meV, and so the Huang–Rhys factor is 19. That makes the band 0.72 eV wide at half its height in the cold, and 0.77 eV at 300 K. The two states' parabolas cross 0.27 eV up, which is the classical barrier to capture without light. Any error in HSE06's gap passes into these energies. Stiff modes rule the phonons' mean energy, so the Huang–Rhys factor is a lower bound. This isn't the light of a transition within Mn's own d or f shells, which wasn't calculated. In our one test, HSE06 put the emission of C in GaN 0.6 eV too low.", "The levels on the other sites are only for information, and are from r²SCAN's energies in the first supercell, counted from HSE06's valence-band top. On Ti4 it costs 0.41 eV more in mid-gap, and has (+3/+2) at 0.67 eV; (+2/+1) at 0.82 eV; (+1/0) at 0.85 eV; (0/−1) at 2.96 eV; (−1/−2) at 3.42 eV. On Ti3 it costs 0.21 eV more in mid-gap, and has (+3/+2) at 0.32 eV; (+2/+1) at 0.62 eV; (+1/0) at 1.08 eV; (0/−1) at 3.02 eV; (−1/−2) at 3.34 eV.", "In r²SCAN another spin lay about as low at a charge of +2 and +1. The hybrid may not have been run with that spin, so such a charge may be more stable than it seems here.", "In the study in r²SCAN, the last hole at a charge of +2 is bound hardly more deeply, if at all, than one that traps itself in the perfect crystal, which gains 0.63 eV with its self-interaction avoided. So it may belong or pass to the host, and that charge may not be stable. In such a compound of Ti, HSE06's gap may be too wide as well as too narrow, and the levels' depths err with it.", "At least one of VASP's SCFs in the hybrid diverged. Our script discards such an SCF and tries again, with gentler mixing or else by direct minimisation (ALGO = All), which the inputs here may not show. A retry can fail too, or end in an electronic state that isn't the lowest."]}, "run_times": {"this_property": ["Our DFT code, r²SCAN single point (68 atoms, 12 k-points): 27 s on 4 vCPUs (Intel Xeon 6975P-C).", "Our DFT code, HSE06 single point with band energies (68 atoms, 8 k-points, bands at 4 k-points): 9.8 min on 32 vCPUs (Intel Xeon).", "Our DFT code, r²SCAN single point with band energies (68 atoms, 24 k-points, bands at 4 k-points): 56 s on 4 vCPUs (AMD EPYC 9R45).", "Our DFT code, r²SCAN DFPT Γ-point phonons, permittivity and Born charges with their ground state (68 atoms, 12 k-points, further k-points of its own for the field's response): 8.8 min on 16 vCPUs (AMD EPYC).", "pydefect, finite-size charge corrections, 202 runs: 2 to 5 s each on 4 vCPUs, summing to 9.8 min.", "Its runs, timed or not, include those on the perfect crystal, and the semilocal search for the defect's structures."]}}